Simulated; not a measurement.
{"formula": "Fe2N", "space_group": "P-1", "property": "Bader charges", "method": {"name": "r²SCAN, with Bader's analysis of the density", "program": "our DFT code", "known_error": "In our tests on over 100 crystals, our DFT code's and VASP's mean charges of an element differed by 0.01 e in the median, and by about 0.3 e at most, in perchlorates, where our DFT code's match a calculation with all the electrons."}, "notes": ["Sites are numbered by element in the order of the structure's list, and are given only where an element's atoms differ by 0.05 e or more.", "A Bader charge is not an oxidation state: in a salt it's usually smaller, and in an alloy it also counts how the atoms share the space.", "Our own script averages the atoms' charges, and gives any maximum of the density on a bond between two like atoms of a non-metal or metalloid to those atoms.", "Electrons between the atoms, as in an electride, count as an atom's unless the density has a maximum there.", "The remaining notes are on the crystal's structure and ground state.", "r²SCAN can give a metal moments that are too large, or that the real one lacks, and can choose the wrong order."], "structure": {"cell": {"a": 4.421, "b": 4.931, "c": 5.632, "alpha": 87.57, "beta": 89.12, "gamma": 89.86}, "sites": [["Fe", "2i", 0.2328, 0.0753, 0.1154], ["Fe", "2i", 0.239, 0.612, 0.8837], ["Fe", "2i", 0.2585, 0.5782, 0.3836], ["Fe", "2i", 0.2645, 0.073, 0.6258], ["N", "2i", 0.0036, 0.2587, 0.3777], ["N", "2i", 0.4965, 0.7352, 0.1419]], "relaxed_in": "r²SCAN", "starting_structure": "a calculated one from the Materials Project"}, "values": {"mean_charges_e": {"Fe": 0.76, "N": -1.53}, "charges_of_unlike_sites_e": {"Fe1": 0.74, "Fe2": 0.74, "Fe3": 0.81, "Fe4": 0.76}, "mean_basin_volumes_Å3": {"Fe": 10.5, "N": 9.6}}, "ground_state": {"method": "r²SCAN", "program": "our DFT code", "energy_above_hull_meV_per_atom": 88, "magnetic_order": "ferrimagnetic"}, "notes_on_the_results": {"notes": ["The remaining notes are on the crystal's structure and ground state.", "The crystal's relaxation began in space group Pbcn with 12 atoms in the primitive cell, and didn't keep that symmetry."]}, "run_times": {"this_property": ["Our DFT code, r²SCAN single point with Bader charges (12 atoms, 720 k-points, spin-polarised): 92 s on 16 vCPUs (AMD EPYC)."]}}